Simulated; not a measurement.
{"formula": "Au2In2Sn", "space_group": "Cmcm", "property": "orbital make-up of the electronic states", "method": {"name": "r²SCAN, with Löwdin's projections of the states", "program": "our DFT code", "known_error": "In our tests on 61 crystals, our DFT code and VASP agreed within 0.05 eV on a centre and 1 point on a share nine times in ten, but another choice of orbitals often changes a share by 10 to 60% of itself, and typically moves a centre by 0.1 eV, or by 0.3 for an early metal's d and 0.7 for a metal's p."}, "notes": ["Our DFT code projects the states on free atoms' orbitals, made orthogonal by Löwdin's method, and our own script averages over energy, so counts and shares are approximate.", "A shell's centre is the mean energy of the middle 80% of its filled states, over all its element's atoms, and its marks are the means around their 10% and 90% points. Its count includes its share of the bonds, so a formally empty shell has one too.", "Energies are from the Fermi level, and states are counted down to −12 eV, or −17 for In 5s, In 5p, Sn 5s and Sn 5p. A shell may have gaps between its marks, so its centre is a mean and needn't be a level. Weight in a distant band can pull a mark far out, and the centre too.", "Densities of states are of both spins, and are converged to about 5%, except beside narrow peaks and in dips. Those at the Fermi level are averaged over about 0.1 eV, so beside a steep edge they take in its tail.", "The rest of the states lies in shells that aren't named, such as most elements' outer s, or in no orbital, as between the atoms. Most metals' empty p shells aren't projected on, so their neighbours' counts and shares take in part of that weight.", "These states are calculated without spin–orbit coupling, which would split Au 5d, In 5p and Sn 5p."], "structure": {"cell": {"a": 4.742, "b": 21.569, "c": 4.761}, "sites": [["Au", "4c", 0, 0.0348, 0.25], ["Au", "4c", 0, 0.3233, 0.25], ["In", "4c", 0, 0.7497, 0.25], ["In", "4c", 0, 0.8992, 0.25], ["Sn", "4c", 0, 0.5998, 0.25]], "relaxed_in": "r²SCAN", "starting_structure": "a calculated one from the Alexandria database"}, "values": {"filled_shells": {"Au 5d": {"electrons_per_atom": 9.6, "centre_eV": -5.07, "lower_mark_eV": -6.2, "upper_mark_eV": -3.6}, "In 5s": {"electrons_per_atom": 1.3, "centre_eV": -5.51, "lower_mark_eV": -8.8, "upper_mark_eV": -1.2}, "In 5p": {"electrons_per_atom": 2.0, "centre_eV": -3.64, "lower_mark_eV": -8.0, "upper_mark_eV": -0.6}, "Sn 5s": {"electrons_per_atom": 1.6, "centre_eV": -6.9, "lower_mark_eV": -9.5, "upper_mark_eV": -1.5}, "Sn 5p": {"electrons_per_atom": 2.5, "centre_eV": -3.23, "lower_mark_eV": -6.8, "upper_mark_eV": -0.5}}, "states_at_the_fermi_level_per_eV_per_atom": 0.33, "mean_states_per_eV_per_atom_in_ranges_from_the_fermi_level": {"−1.5 to 0 eV": 0.4, "−0.3 to 0 eV": 0.38, "0 to 0.3 eV": 0.31, "0 to 1.5 eV": 0.31}, "shares_at_the_fermi_level_percent": {"In 5p": 37, "Sn 5p": 28, "In 5s": 10, "Au 5d": 9, "Sn 5s": 4, "the rest": 11}, "states_at_the_fermi_level_per_eV_per_atom_of_its_element": {"Au 5d": 0.079, "In 5s": 0.085, "In 5p": 0.31, "Sn 5s": 0.072, "Sn 5p": 0.47}}, "ground_state": {"method": "r²SCAN", "program": "our DFT code", "energy_above_hull_meV_per_atom": 32, "magnetic_order": "none"}, "notes_on_the_results": {"notes": ["Within 1.5 eV of the Fermi level the density of states, per eV and atom and averaged over about 0.1 eV, is highest (0.43) at −1.05 eV. Within 1.5 eV of the Fermi level it is lowest (0.29) at +1.40 eV.", "The remaining notes are on the crystal's structure and ground state.", "The crystal's relaxation began in space group P2_1/m with 10 atoms in the primitive cell, and ended within 0.03 Å of the higher symmetry of space group Cmcm."]}, "run_times": {"this_property": ["Our DFT code, r²SCAN single point with density of states (10 atoms, 256 k-points, 1,176-point k-mesh for the density of states): 51 s on 16 vCPUs (AMD EPYC)."]}}